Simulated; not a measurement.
{"formula": "SrRh2Zn3", "space_group": "Cmcm", "property": "electric field gradients and quadrupole couplings", "method": {"name": "r²SCAN", "program": "dft", "known_error": "In our tests on 74 crystals, 83 quadrupole couplings of various elements lay typically 10% from the measured ones, and within 25% four times in five, though small ones can be far off."}, "notes": ["The gradients are for atoms at rest. Vzz is the tensor's principal value of largest size. A coupling is the size of eQVzz/h, for the isotope's tabulated quadrupole moment Q (Stone, IAEA, INDC(NDS)-0833, 2021). A site's number counts its element's sites in the structure's order."], "caution": "Some of these results are doubtful; see the notes after them.", "values": {"sites": {"Sr": {"Vzz_1e21_V_per_m2": -7.17, "asymmetry": 0.69, "isotope": "87Sr", "quadrupole_coupling_size_MHz": 52.9, "highest_NQR_line_MHz": 8.47}, "Rh": {"Vzz_1e21_V_per_m2": -12.9, "asymmetry": 0.14}, "Zn1": {"Vzz_1e21_V_per_m2": -9.01, "asymmetry": 0.88, "Vzz_axis": "along a", "isotope": "67Zn", "quadrupole_coupling_size_MHz": 26.6, "highest_NQR_line_MHz": 7.16}, "Zn2": {"Vzz_1e21_V_per_m2": 8.72, "asymmetry": 0.9, "Vzz_axis": "at 78° to its shortest bond (to Rh)", "isotope": "67Zn", "quadrupole_coupling_size_MHz": 25.7, "highest_NQR_line_MHz": 6.91}}}, "structure": {"cell": {"a": 9.743, "b": 7.893, "c": 5.768}, "sites": [["Sr", "4c", 0, 0.1601, 0.25], ["Rh", "8e", 0.2912, 0, 0], ["Zn", "4c", 0, 0.5517, 0.25], ["Zn", "8g", 0.196, 0.7698, 0.25]], "relaxed_in": "r²SCAN", "starting_structure": "a calculated one from the Alexandria database"}, "ground_state": {"method": "r²SCAN", "program": "dft", "energy_above_hull_meV_per_atom": 0, "magnetic_order": "none"}, "notes_on_the_results": {"notes": ["At Sr and Rh, a coarser mesh of k-points may change the gradient by up to a quarter, or by 0.04 × 10²¹ V/m² where it is small.", "Where the asymmetry is near 1, Vzz's sign and axis say little.", "The remaining notes are on the crystal's structure and ground state.", "Learned potentials relaxed some other structures of this formula and put them higher, and DFT didn't calculate them, so one may still be lower."]}, "run_times": {"this_property": ["r²SCAN single point with electric field gradients, 2 runs (12 atoms): 11 s (420 k-points) and 22 s (900 k-points) on 16 vCPUs (AMD EPYC)."]}}